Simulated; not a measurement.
{"formula": "SrTiO3", "space_group": "R-3c", "property": "phonon spectrum", "method": {"name": "harmonic phonons by finite displacements in r²SCAN", "program": "Our DFT code for the forces and phonopy 4.13 for the dynamical matrices, with our own scripts for the force constants, their interpolation and the sums", "known_error": "In our tests of r²SCAN, 11 of 136 crystals with a measured structure had an imaginary mode, and in 7 crystals whose lowest mode was at 20i to 73i cm⁻¹, VASP's lay within 9 cm⁻¹ of it. Those tests had phonopy's usual interpolation, and not this one, which hasn't been tested against measurement. It's least sure for the softest sound waves, which it can make too stiff or too soft, above all in layers, chains or molecules."}, "notes": ["The force constants are from frozen waves at 4 distinct wavevectors, on a superlattice that is at least 11 Å across.", "The LO–TO splitting is from Born charges and ε∞ found by perturbation theory in our DFT code with r²SCAN.", "The zone's boundary is listed only where a wave doubles the cell.", "A negative frequency is an imaginary one.", "Wavevectors q are in the reciprocal axes of the conventional cell.", "The remaining notes are on the crystal's structure and ground state.", "The gap in r²SCAN is typically 20 to 30% too narrow, by our tests."], "caution": "Some of these results are doubtful; see the notes after them.", "values": {"has_imaginary_modes": true, "most_imaginary_frequency_cm-1": -91, "most_imaginary_at": "Γ", "highest_frequency_cm-1": 836, "optical_frequencies_at_gamma_cm-1": [-91, -84, -84, 18, 18, 85, 137, 142, 142, 162, 165, 165, 254, 254, 265, 432, 433, 433, 442, 446, 446, 473, 473, 529, 533, 533, 836], "frequencies_at_zone_boundary_cm-1": {"q = (0, 1/2, 1)": [72, 78, 83, 93, 108, 114, 115, 117, 118, 173, 179, 180, 266, 274, 283, 297, 324, 329, 337, 337, 448, 473, 480, 481, 498, 499, 501, 547, 750, 801], "q = (1/2, 0, 1/2)": [103, 103, 110, 110, 114, 114, 169, 169, 184, 184, 195, 195, 300, 300, 305, 305, 310, 310, 375, 375, 379, 379, 491, 491, 509, 509, 514, 514, 807, 807], "q = (0, 0, 3/2)": [111, 111, 111, 111, 113, 113, 173, 173, 173, 173, 207, 207, 302, 302, 305, 305, 305, 305, 378, 378, 378, 378, 487, 487, 513, 513, 513, 513, 806, 806]}, "dispersion_cm-1": {"(ζ, 0, 0)": {"ζ = 0": [-91, -84, 0, 0, 0, 18, 18, 85, 137, 142, 142, 162, 165, 165, 253, 254, 265, 431, 432, 433, 442, 446, 446, 470, 473, 473, 529, 533, 768, 836], "ζ = 3/4*": [90, 92, 108, 120, 126, 128, 148, 170, 178, 185, 186, 216, 237, 250, 300, 307, 308, 312, 348, 384, 397, 415, 492, 496, 498, 511, 512, 523, 786, 810], "ζ = 3/2": [72, 78, 83, 93, 108, 114, 115, 117, 118, 173, 179, 180, 266, 274, 283, 297, 324, 329, 337, 337, 448, 473, 480, 481, 498, 499, 501, 547, 750, 801]}, "(ζ, ζ, 0)": {"ζ = 0": [-91, -84, 0, 0, 0, 18, 18, 85, 137, 142, 142, 162, 165, 165, 253, 254, 265, 431, 432, 433, 442, 446, 446, 470, 473, 473, 529, 533, 768, 836], "ζ = 1/3*": [101, 102, 104, 111, 116, 124, 134, 164, 185, 214, 228, 235, 249, 254, 268, 273, 317, 322, 364, 384, 387, 398, 488, 495, 502, 505, 517, 531, 785, 793], "ζ = 1/2": [72, 78, 83, 93, 108, 114, 115, 117, 118, 173, 179, 180, 266, 274, 283, 297, 324, 329, 337, 337, 448, 473, 480, 481, 498, 499, 501, 547, 750, 801]}, "(0, 0, ζ)": {"ζ = 0": [-84, -84, 0, 0, 0, 18, 18, 85, 137, 142, 142, 161, 165, 165, 254, 254, 265, 432, 433, 433, 442, 446, 446, 464, 473, 473, 533, 533, 767, 836], "ζ = 3/4*": [68, 68, 117, 117, 119, 123, 132, 132, 136, 138, 138, 187, 196, 196, 252, 292, 292, 383, 391, 391, 438, 438, 475, 475, 488, 488, 529, 529, 778, 829], "ζ = 3/2": [111, 111, 111, 111, 113, 113, 173, 173, 173, 173, 207, 207, 302, 302, 305, 305, 305, 305, 378, 378, 378, 378, 487, 487, 513, 513, 513, 513, 806, 806]}}, "density_of_states": {"bin_width_cm-1": 50, "percent_of_modes": [0, 5, 19, 11, 9, 8, 8, 7, 5, 9, 12, 0, 0, 0, 0, 4, 2], "percent_imaginary": 0.1}, "mean_frequency_cm-1": null, "zero_point_energy_meV_per_atom": null, "vibrational_entropy_J_per_K_mol_atoms": null, "isochoric_heat_capacity_J_per_K_mol_atoms": null}, "measured": ["The measured standard entropy is 21.83 J/(K·mol of atoms), from galvanic measurements, for the crystal whose published structure has space group Pm-3m (quoted by Guguschev et al., arXiv:1310.2117, 2013).", "The measured highest infrared-active phonon that isn't an LO mode is 546 cm⁻¹, at room temperature, by infrared reflectivity, on a bulk crystal, for the crystal whose published structure has space group Pm-3m (Xu et al., Nature Communications, 2024).", "A measured entropy includes any share of the spins and of the conduction electrons, and what expansion adds, which a value at a fixed volume leaves out.", "A measured frequency includes anharmonicity, which a harmonic one leaves out, and a mode that the measurement doesn't see can lie higher.", "Measured on SrTiO3 (cubic perovskite, Pm-3m): highest zone-centre phonon 546 cm⁻¹ (earlier experimental reports).", "Measured on SrTiO3 (cubic perovskite, Pm-3m): highest zone-centre phonon 544 cm⁻¹ (single crystal, 300 K, infrared ellipsometry)."], "structure": {"cell": {"a": 5.526, "c": 13.518}, "sites": [["Sr", "6a", 0, 0, 0.25], ["Ti", "6b", 0, 0, 0], ["O", "18e", 0.4815, 0, 0.25]], "relaxed_in": "r²SCAN", "starting_structure": "a calculated one from the Open Quantum Materials Database"}, "ground_state": {"method": "r²SCAN", "program": "our DFT code", "energy_above_hull_meV_per_atom": 0, "magnetic_order": "none"}, "notes_on_the_results": {"notes": ["For the interpolation, each force constant, apart from the dipoles' part, which is summed by Ewald's method, is shared among its pair's periodic images, with weights that fall as the seventh power of their distance, and the shares are then adjusted to meet Born and Huang's conditions of rotational invariance and zero stress. That leaves the modes at the superlattice's own wavevectors as they were calculated.", "There are imaginary modes at 1 of the 4 wavevectors that were calculated. The lowest calculated mode is 91i cm⁻¹ at Γ. It has 67% of its kinetic energy on O and 29% on Ti, and moves the atoms mostly along c. O moves furthest. So the crystal would distort at 0 K, unless zero-point motion prevents it. Heat can make such a structure stable, which harmonic phonons can't show.", "The optical frequencies at Γ are without the shift of the longitudinal modes, which takes none above the highest.", "The sums over the modes don't count as values, since they need every mode to be real. With every imaginary mode, which is 0.1% of all, taken as a real one of the same size, the sums over the zone give a mean frequency of 318 cm⁻¹, a zero-point energy of 59.1 meV per atom, and at 298 K an entropy of 22.1 and a heat capacity of 20.0 J/(K·mol of atoms). The lowest gap in the spectrum runs from 547 to 750 cm⁻¹.", "The dispersion's lines are in the reciprocal axes of the conventional cell, and run from Γ up to the wave that doubles the primitive cell. A point with * is interpolated, which is least sure for the lowest branches, and can make a real mode imaginary, or an imaginary one real. At ζ = 0 the longitudinal modes have their shift for that direction."]}, "run_times": {"this_property": ["Our DFT code, r²SCAN single point, 9 runs (10 atoms, 6×6×6 k-mesh): 9 to 26 s each on 4 vCPUs (AMD EPYC), summing to 3.5 min.", "Our DFT code, r²SCAN single point, 21 runs (20 atoms, 108 k-points): 13 to 22 s each on 16 vCPUs (AMD EPYC), summing to 5.4 min.", "Our DFT code, r²SCAN DFPT permittivity and Born charges with their ground state (10 atoms, 5×5×5 k-mesh, further k-points of its own for the field's response): 7 s on 16 vCPUs (AMD EPYC).", "phonopy, phonon spectrum and thermal properties from given force constants (10 atoms): 2 s on 4 vCPUs (AMD EPYC).", "phonopy, phonon spectrum and thermal properties from given force constants (10 atoms): 9 s on 1 vCPU (Intel Xeon).", "phonopy, phonon density of states from given force constants (10 atoms): 3 s on 1 vCPU (Intel Xeon).", "phonopy, phonon dispersion from given force constants (10 atoms): 1 s on 1 vCPU (Intel Xeon).", "Together these used 1.7 vCPU-hours."]}}